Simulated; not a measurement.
{"formula": "Ce6Ni6P17", "space_group": "I-43m", "property": "a calculation that gave no result", "of": {"calculation": "magnetocrystalline anisotropy", "settings": {"functional": "r2SCAN", "self-consistent": false}}, "method": {"name": "magnetocrystalline anisotropy, for the crystal as relaxed in r²SCAN", "program": "dft"}, "notes": ["The remaining notes are on the crystal's structure and ground state.", "r²SCAN leaves the 4f electron of trivalent Ce at the Fermi level, which can make an insulator a metal. A partly filled 4f shell has several states in r²SCAN, and a calculation can end in one that is up to 0.1 eV per atom above the lowest.", "r²SCAN can give a metal moments that are too large, or that the real one lacks, and can choose the wrong order."], "caution": "The crystal's structure or ground state is in some doubt; see the notes after the results.", "structure": {"cell": {"a": 10.101}, "sites": [["Ce", "12e", 0.2896, 0, 0], ["Ni", "12d", 0.25, 0.5, 0], ["P", "2a", 0, 0, 0], ["P", "8c", 0.213, 0.213, 0.213], ["P", "24g", 0.2001, 0.2001, 0.4323]], "relaxed_in": "r²SCAN", "starting_structure": "a calculated one from the Materials Project"}, "ground_state": {"method": "r²SCAN", "program": "dft", "energy_above_hull_meV_per_atom": 3, "magnetic_order": "ferrimagnetic", "kind_of_order_is_decided_in_this_method": false}, "notes_on_the_results": {"notes": ["The anisotropy is not settled, since the spins' response to spin–orbit coupling could not be solved.", "The remaining notes are on the crystal's structure and ground state.", "The magnetic order is undecided, since the lowest states are too close to rank with confidence."]}, "run_times": {"this_calculation": ["r²SCAN single point with force-theorem magnetic anisotropy, with its SCF unconverged (29 atoms, 105 k-points, spin-polarised): 14 min on 16 vCPUs (AMD EPYC).", "r²SCAN single point with force-theorem magnetic anisotropy, stopped by an error (29 atoms, 105 k-points, spin-polarised): 33 min on 16 vCPUs (AMD EPYC).", "Together these used 12 vCPU-hours."]}}